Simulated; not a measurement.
{"formula": "WMoTe2Se2", "space_group": "P3m1", "property": "electric field gradients and quadrupole couplings", "method": {"name": "r²SCAN+rVV10", "program": "dft", "known_error": "In our tests on 74 crystals, 83 quadrupole couplings of various elements lay typically 10% from the measured ones, and within 25% four times in five, though small ones can be far off."}, "notes": ["The gradients are for atoms at rest. Vzz is the tensor's principal value of largest size. A coupling is the size of eQVzz/h, for the isotope's tabulated quadrupole moment Q (Stone, IAEA, INDC(NDS)-0833, 2021). A site's number counts its element's sites in the structure's order.", "Spin–orbit coupling is left out, which can move the gradients at and beside W and Te. In our tests it moved some heavy elements' by next to nothing, and Bi's in Bi₂Se₃ by over half.", "We haven't compared a gradient at W1 and W2 with measurement, so the known error doesn't cover it.", "The remaining notes are on the crystal's structure and ground state.", "The ground state's two gaps alone don't show whether spin–orbit coupling has inverted the bands.", "With spin–orbit coupling a gap in r²SCAN+rVV10 is usually too narrow, unless the bands are inverted, so it needn't be nearer the real one than the gap without."], "caution": "The crystal's structure or ground state is in some doubt; see the notes after the results.", "values": {"sites": {"W1": {"Vzz_1e21_V_per_m2": -20.3, "asymmetry": 0.0}, "W2": {"Vzz_1e21_V_per_m2": -14.3, "asymmetry": 0.0}, "Mo1": {"Vzz_1e21_V_per_m2": -8.57, "asymmetry": 0.0, "Vzz_axis": "along c", "isotope": "95Mo", "quadrupole_coupling_size_MHz": 4.56, "highest_NQR_line_MHz": 1.37}, "Mo2": {"Vzz_1e21_V_per_m2": -4.5, "asymmetry": 0.0, "Vzz_axis": "along c", "isotope": "95Mo", "quadrupole_coupling_size_MHz": 2.39, "highest_NQR_line_MHz": 0.718}, "Te1": {"Vzz_1e21_V_per_m2": -15.3, "asymmetry": 0.0}, "Te2": {"Vzz_1e21_V_per_m2": -15.1, "asymmetry": 0.0}, "Te3": {"Vzz_1e21_V_per_m2": -19.5, "asymmetry": 0.0}, "Te4": {"Vzz_1e21_V_per_m2": -19.7, "asymmetry": 0.0}, "Se1": {"Vzz_1e21_V_per_m2": -10.1, "asymmetry": 0.0}, "Se2": {"Vzz_1e21_V_per_m2": -11.1, "asymmetry": 0.0}, "Se3": {"Vzz_1e21_V_per_m2": -11.0, "asymmetry": 0.0}, "Se4": {"Vzz_1e21_V_per_m2": -10.1, "asymmetry": 0.0}}}, "structure": {"cell": {"a": 3.415, "c": 27.351}, "sites": [["W", "1a", 0, 0, 0], ["W", "1b", "1/3", "2/3", 0.2505], ["Mo", "1a", 0, 0, 0.5], ["Mo", "1b", "1/3", "2/3", 0.7495], ["Te", "1a", 0, 0, 0.1829], ["Te", "1a", 0, 0, 0.3181], ["Te", "1a", 0, 0, 0.6821], ["Te", "1a", 0, 0, 0.8169], ["Se", "1b", "1/3", "2/3", 0.0595], ["Se", "1b", "1/3", "2/3", 0.4407], ["Se", "1b", "1/3", "2/3", 0.5593], ["Se", "1b", "1/3", "2/3", 0.9405]], "relaxed_in": "r²SCAN+rVV10", "starting_structure": "a calculated one from the Alexandria database"}, "ground_state": {"method": "r²SCAN+rVV10", "program": "dft", "energy_above_hull_meV_per_atom": 53, "magnetic_order": "none"}, "notes_on_the_results": {"notes": ["By Löwdin's projections, Mo1's d orbitals hold 5.19 electrons, and dxy + dx²−y² − (dxz + dyz)/2 − dz² is −0.03, with z along the axis of Vzz; Mo2's d orbitals hold 5.50 electrons, and dxy + dx²−y² − (dxz + dyz)/2 − dz² is +0.05, with z along the axis of Vzz. These counts move charge from anions to cations, so they compare only between sites with like neighbours, and to about 0.03 electron. A positive imbalance makes Vzz more positive, but uneven p orbitals, which aren't counted, often outweigh it.", "The remaining notes are on the crystal's structure and ground state.", "Another structure of this formula, one from the Materials Project in space group P-3m1, lies 18 meV per atom below the crystal.", "In r²SCAN+rVV10, a gap as narrow as this crystal's is often half the real one, or less."]}, "run_times": {"this_property": ["r²SCAN+rVV10 single point with electric field gradients (12 atoms, 144 k-points): 47 s on 4 vCPUs (Intel Xeon).", "r²SCAN+rVV10 single point (12 atoms, 144 k-points): 72 s on 4 vCPUs (Intel Xeon).", "Together these used 7.9 vCPU-minutes."]}}